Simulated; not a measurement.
{"formula": "C7H3N2O6Rb", "space_group": "C2/c", "property": "spin–orbit splittings at the band edges", "method": {"name": "r²SCAN with spin–orbit coupling", "program": "dft", "known_error": "In our tests on 11 semiconductors with no atom heavier than tellurium, r²SCAN's split-off energies were typically 5% under the measured ones (in Carrier and Wei, arXiv:cond-mat/0403409), while its gaps are usually too narrow, and its spin splittings have had only one test against measurement (Sakano et al., arXiv:1205.3005)."}, "notes": ["The bands, and so the gap, were made self-consistent with spin–orbit coupling, with no atom moved.", "The crystal has an inversion, which with time reversal keeps every level twofold, so no band's spins are split.", "Coordinates of k are in the reciprocal axes of the conventional cell.", "The remaining notes are on the crystal's structure and ground state.", "The gap in r²SCAN+rVV10 is typically 20 to 30% too narrow, by our tests."], "caution": "The crystal's structure or ground state is in some doubt; see the notes after the results.", "structure": {"cell": {"a": 10.058, "b": 18.461, "c": 7.391, "beta": 138.51}, "sites": [["Rb", "4e", 0, 0.0451, 0.25], ["C", "4e", 0, 0.6342, 0.25], ["C", "4e", 0, 0.7868, 0.25], ["C", "4e", 0, 0.869, 0.25], ["C", "8f", 0.0523, 0.251, 0.9592], ["C", "8f", 0.0542, 0.3262, 0.9568], ["O", "8f", 0.0128, 0.1006, 0.9145], ["O", "8f", 0.096, 0.4315, 0.1625], ["O", "8f", 0.2051, 0.3314, 0.3909], ["N", "8f", 0.1222, 0.366, 0.1857], ["H", "4e", 0, 0.5757, 0.25], ["H", "8f", 0.092, 0.222, 0.1218]], "relaxed_in": "r²SCAN+rVV10", "starting_structure": "a measured one from the Crystallography Open Database"}, "values": {"r²SCAN_gap_without_the_coupling_eV": 1.96, "r²SCAN_gap_with_the_coupling_eV": 1.96, "valence_top_at": "near k = (0.02, 0.85, −0.05)", "conduction_bottom_at": "Γ", "valence_spin_splitting_meV": 0, "valence_spin_splitting_coefficient_α_eV_Å": 0, "conduction_spin_splitting_meV": 0, "conduction_spin_splitting_coefficient_α_eV_Å": 0}, "ground_state": {"method": "r²SCAN+rVV10", "program": "dft", "energy_above_hull_meV_per_atom": 508, "magnetic_order": "none"}, "notes_on_the_results": {"notes": ["Without the coupling, neither edge is a threefold level that lies clear of the other bands, so no split-off energy is given.", "The remaining notes are on the crystal's structure and ground state.", "Its volume ends 6% smaller than in the measured structure from which it began."]}, "run_times": {"this_property": ["r²SCAN single point (38 atoms, 24 k-points): 13 s on 4 vCPUs (AMD EPYC).", "r²SCAN single point (38 atoms, 90 k-points): 16 s on 16 vCPUs (AMD EPYC).", "r²SCAN single point with band energies, 2 runs (38 atoms, 24 k-points): 7 s (bands at 11 k-points) and 11 s (bands at 45 k-points) on 16 vCPUs (AMD EPYC).", "r²SCAN+SOC single point with band energies (38 atoms, 24 k-points, with a search for the band edges over many further k-points): 31 s on 16 vCPUs (AMD EPYC).", "Together these used 18 vCPU-minutes."]}}